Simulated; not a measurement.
{"formula": "Cd4Te3Se", "space_group": "R3m", "property": "Bader charges", "method": {"name": "r²SCAN+rVV10, with Bader's analysis of the density", "program": "our DFT code", "known_error": "In our tests on over 100 crystals, our DFT code's and VASP's mean charges of an element differed by 0.01 e in the median, and by about 0.3 e at most, in perchlorates, where our DFT code's match a calculation with all the electrons."}, "notes": ["Sites are numbered by element in the order of the structure's list, and are given only where an element's atoms differ by 0.05 e or more.", "A Bader charge is not an oxidation state: in a salt it's usually smaller, and in an alloy it also counts how the atoms share the space.", "Our own script averages the atoms' charges, and gives any maximum of the density on a bond between two like atoms of a non-metal or metalloid to those atoms.", "The values leave out spin–orbit coupling.", "The remaining notes are on the crystal's structure and ground state.", "Without spin–orbit coupling, a narrow gap in r²SCAN+rVV10 of a compound of Sb, Te, Hg or Tl can be too wide as well as too narrow.", "With spin–orbit coupling a gap in r²SCAN+rVV10 is usually too narrow, so it needn't be nearer the real one than the gap without."], "structure": {"cell": {"a": 4.536, "c": 44.43}, "sites": [["Cd", "3a", 0, 0, 0], ["Cd", "3a", 0, 0, 0.2473], ["Cd", "3a", 0, 0, 0.4948], ["Cd", "3a", 0, 0, 0.7424], ["Te", "3a", 0, 0, 0.184], ["Te", "3a", 0, 0, 0.4315], ["Te", "3a", 0, 0, 0.9364], ["Se", "3a", 0, 0, 0.6829]], "relaxed_in": "r²SCAN+rVV10", "starting_structure": "a calculated one from the Alexandria database"}, "values": {"mean_charges_e": {"Cd": 0.66, "Te": -0.6, "Se": -0.82}, "charges_of_unlike_sites_e": {"Cd1": 0.78, "Cd2": 0.6, "Cd3": 0.6, "Cd4": 0.64}, "mean_basin_volumes_Å3": {"Cd": 24.0, "Te": 43.7, "Se": 36.9}}, "ground_state": {"method": "r²SCAN+rVV10", "program": "our DFT code", "energy_above_hull_meV_per_atom": 14, "magnetic_order": "none"}, "notes_on_the_results": {"notes": ["The remaining notes are on the crystal's structure and ground state.", "Another structure of this formula, one from the Materials Project in space group Pmm2, lies 6 meV per atom below the crystal."]}, "run_times": {"this_property": ["Our DFT code, r²SCAN+rVV10 single point with Bader charges (8 atoms, 128 k-points): 28 s on 4 vCPUs (AMD EPYC)."]}}